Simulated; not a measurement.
{"formula": "AcGaZrO5", "space_group": "C2/c", "property": "relaxed structure and formation energy", "method": {"name": "r²SCAN", "program": "dft", "known_error": "On oxides and halides in our tests, it missed measured formation enthalpies by 0.07 eV per atom and volumes by 1% on average."}, "notes": ["A learned potential took the relaxation's first steps, and DFT finished it. No distortion of lower symmetry was looked for, except any that an order of spins or orbitals brings, so the crystal may be unstable against one.", "The values with spin–orbit coupling rest on a further run, with no atom moved. All the others leave it out.", "The hull is built from a list of measured and predicted phases of these elements, in the same method. Most of those were relaxed by a learned potential and then loosely by DFT, which in a few left the potential's cell as it was.", "In our tests the cohesive energies of 22 transition metals missed by 0.4 eV per atom on average, and a compound carries its elements' errors in proportion.", "A label such as O1 counts that element's sites, in the structure's order.", "Our list of phases has no other structure of this formula, so none was compared.", "Actinium has no stable isotope, so this crystal is radioactive.", "The gap in r²SCAN is typically 20 to 30% too narrow, by our tests."], "structure": {"cell": {"a": 6.951, "b": 9.544, "c": 7.52, "beta": 111.51}, "sites": [["Ga", "4e", 0, 0.3174, 0.25], ["Ac", "4e", 0, 0.6657, 0.25], ["Zr", "4a", 0, 0, 0], ["O", "4e", 0, 0.9215, 0.25], ["O", "8f", 0.1053, 0.2056, 0.1065], ["O", "8f", 0.1848, 0.4395, 0.4214]], "relaxed_in": "r²SCAN", "before_relaxation": {"source": "a calculated one from the Alexandria database", "space_group": "C2/c", "cell": {"a": 7.052, "b": 9.615, "c": 7.639, "beta": 112.24}, "sites": [["Ga", "4e", 0, 0.318, 0.25], ["Ac", "4e", 0, 0.6673, 0.25], ["Zr", "4a", 0, 0, 0], ["O", "4e", 0, 0.9212, 0.25], ["O", "8f", 0.1052, 0.2072, 0.1065], ["O", "8f", 0.1848, 0.4427, 0.4186]]}}, "values": {"formation_energy_eV_per_atom": -3.241, "energy_above_hull_meV_per_atom": 20, "cohesive_energy_eV_per_atom": 6.52, "band_gap_eV": 4.58, "gap_is_direct": false, "least_direct_gap_eV": 4.64, "density_g_per_cm3": 6.7, "volume_Å3_per_atom": 14.5, "magnetic_order": "none", "formation_energy_with_spin_orbit_eV_per_atom": -3.239, "band_gap_with_spin_orbit_eV": 4.57, "least_direct_gap_with_spin_orbit_eV": 4.57, "dimensions_of_bonding": 3, "is_polar": false, "nearest_neighbours_Å": {"Ga–O": 1.85, "Zr–O": 2.02, "Ac–O": 2.44}, "neighbours": {"Ga": "4 O (2 at 1.85 and 2 at 1.86 Å) [GaO₄ tetrahedron, angles 102 to 116°]", "Ac": "9 O (7 at 2.44 to 2.79 and 2 at 3.33 Å) and 1 Ga at 3.32 Å [2 more O at 3.92 Å]", "Zr": "6 O (2 at 2.02, 2 at 2.13 and 2 at 2.14 Å) [ZrO₆ octahedron, angles 84 to 96°]", "O1": "2 Zr at 2.02 Å (137° apart) and 1 Ac at 2.44 Å", "O2": "1 Ga at 1.85 Å, 1 Zr at 2.14 Å (Ga–O–Zr 126°) and 2 Ac at 2.58 and 2.79 Å", "O3": "1 Ga at 1.86 Å, 1 Zr at 2.13 Å (Ga–O–Zr 138°) and 2 Ac at 2.60 and 3.33 Å"}, "shortest_distances_of_other_pairs_Å": {"Ga–Zr": 3.57, "Ac–Zr": 3.65, "Zr–Zr": 3.76}, "lowest_mixture_of_other_formulas": [{"formula": "Ac3Ga5ZrO14", "space_group": "P321", "share_of_atoms": 0.575, "formation_energy_eV_per_atom": -2.891, "structure_is_by_analogy": true}, {"formula": "Ac2Zr2O7", "space_group": "Fd-3m", "share_of_atoms": 0.275, "formation_energy_eV_per_atom": -3.772, "structure_is_by_analogy": true}, {"formula": "ZrO2", "space_group": "P2_1/c", "share_of_atoms": 0.15, "formation_energy_eV_per_atom": -3.742, "structure_is_from": "the Materials Project"}], "energy_above_that_mixture_meV_per_atom": 20}, "notes_on_the_results": {"notes": ["Through its 4 O, Ga shares edges with 3 Ac, and corners with 2 Ac and 4 Zr. Through its 9 O, Ac shares edges with 3 Ga, 4 Ac and 4 Zr, and corners with 2 Ga and 2 Zr. Through its 6 O, Zr shares edges with 4 Ac, and corners with 4 Ga, 2 Ac and 2 Zr (Zr–O–Zr 137°).", "The formation energy is relative to α-Ga, fcc Ac, ω-Zr (lower in r²SCAN than its usual form) and O₂ molecules.", "No moments survive from a start with parallel spins.", "The band gap is indirect, from a point near k = (0.29, 0, −0.15) to Γ. At their nearest, the two edges' k-points lie 0.26 Å⁻¹ apart. The least direct gap lies at Γ. Here k is in the reciprocal axes of the conventional cell."]}, "run_times": {"relaxation_and_ground_state": ["The learned potential PET-MAD, first guess at the structure, which DFT may not use (16 atoms): 9 s on 4 vCPUs (AMD EPYC).", "r²SCAN single point, 2 runs (16 atoms): 17 s (30 k-points) and 57 s (45 k-points, spin-polarised) on 4 vCPUs (Intel Xeon).", "r²SCAN single point (16 atoms, 180 k-points): 12 s on 16 vCPUs (Intel Xeon).", "r²SCAN relaxation (16 atoms, 45 k-points, 7 steps): 33 s on 16 vCPUs (Intel Xeon).", "r²SCAN single point with band energies (16 atoms, 45 k-points, bands at 107 k-points): 17 s on 16 vCPUs (Intel Xeon).", "r²SCAN single point with band energies (16 atoms, 45 k-points, bands at 25 k-points): 30 s on 4 vCPUs (Intel Xeon).", "r²SCAN+SOC single point with band energies (16 atoms, 30 k-points, bands at 13 k-points): 54 s on 16 vCPUs (Intel Xeon).", "Together these used 38 vCPU-minutes."]}}